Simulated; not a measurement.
{"formula": "Sr5Bi2Te2S6", "space_group": "P-3m1", "property": "large polarons", "method": {"name": "r²SCAN+rVV10, by Fröhlich's model and Feynman's solution of it, from the band masses, the Born charges and the vibrations at Γ, with the response to a field in r²SCAN", "program": "dft", "known_error": "In our tests on six simple semiconductors and halides, the electrons' coupling lay within 20% of the value that follows from measurements in five (listed by Devreese, arXiv:cond-mat/0004497) and was half of it in CuCl (whose measured phonon we took from memory), and holes, edges of d or f bands and compounds of Pb, Bi or Po weren't tested."}, "notes": ["Spin–orbit coupling is left out. Where an edge is made of the levels of Bi or Te, other than s levels, it can change that carrier's mass severalfold, and the other values change with the mass.", "Masses are in electron masses, at the polar phonons' energy from each band edge, and α is the Fröhlich coupling. The model leaves out short-range forces, which can trap a carrier whatever its α.", "The remaining notes are on the crystal's structure and ground state.", "The ground state's two gaps alone don't show whether spin–orbit coupling has inverted the bands.", "Without spin–orbit coupling, the gap in r²SCAN+rVV10 of a compound of Pb, Bi or Po can be far wider than the real one, as it is in PbTe and Bi₂Te₃.", "With spin–orbit coupling a gap in r²SCAN+rVV10 is usually too narrow, unless the bands are inverted, so it needn't be nearer the real one than the gap without."], "caution": "Some of these results are doubtful; see the notes after them.", "values": {"electron_frohlich_coupling": 1.32, "electron_polaron_binding_meV": 33, "electron_polaron_mass_m_e": null, "hole_frohlich_coupling": 3.16, "hole_polaron_binding_meV": 80, "hole_polaron_mass_m_e": 4.0, "mean_longitudinal_polar_phonon_meV": 23}, "structure": {"cell": {"a": 4.259, "c": 27.577}, "sites": [["Sr", "1a", 0, 0, 0], ["Sr", "2d", "1/3", "2/3", 0.1258], ["Sr", "2d", "1/3", "2/3", 0.7483], ["Bi", "2c", 0, 0, 0.3782], ["Te", "2d", "1/3", "2/3", 0.5577], ["S", "2c", 0, 0, 0.1887], ["S", "2d", "1/3", "2/3", 0.3132], ["S", "2d", "1/3", "2/3", 0.9371]], "relaxed_in": "r²SCAN+rVV10", "starting_structure": "a calculated one, made by putting other elements into a structure from the Materials Project or the Crystallography Open Database and relaxing it with the learned potential PET-OMat"}, "ground_state": {"method": "r²SCAN+rVV10", "program": "dft", "energy_above_hull_meV_per_atom": 9, "magnetic_order": "none"}, "notes_on_the_results": {"notes": ["ε∞ is 7.28 and ε₀ is 22.3, and 1/ε∞ − 1/ε₀, as a mean over directions, is 0.0915. The longitudinal polar modes that screen most lie between 9 and 35 meV. One mean stands for them only roughly.", "Electrons, at Γ: the conductivity mass is 0.25, and α uses ⟨√m⟩² = 0.34. Summed over the polar modes, α is 1.32, and with a mean phonon of 25 meV the length √(ħ/2mω) is 21.3 Å. The polaron is bound by 33.3 meV, and its mass is 0.36. With the band's anisotropy, the coupling adds to the polaron's mass, to first order, as α = 1.81 would in a round band. By direction and band, the masses run from about 0.17 to 6.8 or more, so one mass stands for them only roughly. The conductivity mass and the polaron's mass are unsure, since they depend on how the band is interpolated and averaged between the calculated directions. So the polaron's mass counts as no value.", "Holes, at Γ: the conductivity mass is 1.7, and α uses ⟨√m⟩² = 1.9. Summed over the polar modes, α is 3.16, and with a mean phonon of 24 meV the length √(ħ/2mω) is 9.1 Å. The polaron is bound by 80.0 meV, and its mass is 4.0. With the band's anisotropy, the coupling adds to the polaron's mass, to first order, as α = 3.83 would in a round band. By direction and band, the masses run from about 1.1 to 7.3 or more, so one mass stands for them only roughly.", "Each band within 0.12 eV of an edge is calculated out to 0.4 Å⁻¹ from it, and interpolated smoothly between the calculated directions. The conductivity mass is from the carriers' mean squared speed in those bands, by Boltzmann's weights. Their kT is set to two fifths of the phonons' energy, so that a parabolic band's current would be carried at that energy.", "For the coupling and the range of masses, a band is taken as a parabola in each direction, which understates α and the polaron's mass where it flattens further out. Where it doesn't reach the phonons' energy, the parabola is fitted where it comes nearest to that, and is rough. In the coupling, a split-off band counts by its Boltzmann factor at 300 K, or is left out if it's over 0.04 eV away and flat in some direction. A polaron's mass is the conductivity mass times the factor that Feynman's whole solution gives for the ellipsoid that best fits its band.", "The lowest vibration at Γ, at 19 cm⁻¹, is too near zero to tell whether the crystal would distort.", "With so narrow a calculated gap, ε∞ and a light band's mass can be far off, and the polarons' values with them.", "Spin–orbit coupling more than halves the gap in r²SCAN+rVV10, so these values, which leave it out, may be far off."]}, "run_times": {"this_property": ["r²SCAN+rVV10 finite-difference Γ-point phonons with their ground state, 2 runs (15 atoms): 2.1 min (144 k-points) and 4.0 min (288 k-points) on 16 vCPUs (AMD EPYC).", "r²SCAN DFPT permittivity and Born charges with their ground state (15 atoms, 144 k-points, further k-points of its own for the field's response): 58 s on 16 vCPUs (AMD EPYC).", "r²SCAN+rVV10 single point with band energies (15 atoms, 27 k-points, bands at 56 k-points): 13 s on 16 vCPUs (AMD EPYC).", "Together these used 1.9 vCPU-hours."]}}